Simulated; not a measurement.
{"title": "On α-AlF₃(01-12) at its fivefold site, one Al atom takes 1 NMe₃", "sort": "ligand addition", "process": "A model of a step in thermal atomic layer etching. Materials and reagents are varied systematically, so this pair needn't be a known or workable etch.", "surface": "α-AlF₃(01-12) at its fivefold site. The reacting atom is one of the top Al atoms, chosen for its low coordination. It starts with 5 F as neighbours, of which no F is terminal.", "notation": "Each energy is that of its equation's right side less the left, so it's negative where energy is released. What isn't in square brackets is a gas. NMe₃ is trimethylamine.", "series": [{"series": "On fluorides and fluorinated surfaces, a metal atom takes 1 NMe₃", "what_changes": "the surface", "here": "α-AlF₃(01-12) at its fivefold site"}, {"series": "On surfaces of AlF₃, a metal atom takes 1 NMe₃", "what_changes": "the face or the site", "here": "α-AlF₃(01-12) at its fivefold site"}, {"series": "On α-AlF₃(01-12) at its fivefold site, one Al atom takes 1 of a neutral base", "what_changes": "the ligand", "here": "NMe₃"}, {"series": "On α-AlF₃(01-12) at its fivefold site, one Al atom takes one NMe₃ after another", "what_changes": "their number", "here": 1}], "method": {"slab": "The slab was cut from the crystal, at r²SCAN+rVV10's lattice, as a stoichiometric and nonpolar one whose ending the learned potential PET-MAD chose. Both its sides were relaxed in r²SCAN+rVV10 before its lowest atoms were held. For this record DFT relaxed all but the 56 held atoms of the slab's 192 (Al₄₈F₁₄₄), in a periodic cell of 13.87 by 13.87 Å at 88° (1.92 nm²) that is 30 Å high.", "dft": "Plane-wave PAW DFT in our DFT code, with a cutoff of 570 eV (around which the plane waves fade out), the Γ point alone, Gaussian smearing of 0.02 eV and a dipole correction. Each gas is one molecule in a box, at the same cutoff. Structures were converged on r²SCAN+rVV10's own forces, to 0.03 eV/Å unless a doubt says otherwise, by our optimiser, in which a learned potential only chooses the next point. Each energy is then a single point with a search for lower electronic states, magnetic ones included. The values in HSE06-D3(BJ), rev-vdW-DF2, RPBE and ωB97M-V are such single points on r²SCAN+rVV10's structures, and not those methods' own minima or saddles. RPBE has no dispersion term, so can put a state that dispersion binds, as it does a large adsorbed molecule, far too high.", "search": "Each changed surface was searched with the potential PET-MAD-S 1.6, learned from r²SCAN without spin, with D3(BJ) added, in 144 to 576 relaxations from random starts, short hot dynamics, ligands placed anew and hops of anions. Only forms in which every ligand is whole and bonded to the reacting atom, and no other metal atom has moved by over 1.6 Å, were counted. Those counts include a deeper search, from new starts and with more moves of anions, for the surface without its Al atom and 3 F. The vacancy was also searched without the limit on moves. More starts were then made from these states' forms and their relatives' (with other ligands, or more or fewer, on this slab or a like one), and most were first relaxed and ranked with a second learned potential. Such a start led DFT to the given form of [the surface without its Al atom and 3 F, with its other metal atoms free to change sites]. This record's counts and times leave out that ranking, and the starts that weren't kept. Molecules' shapes and spins were searched with the learned potential OrbMol-v2. DFT relaxed the lowest one or few of each, and its own lowest is given. A lower form may exist.", "crystal": "The bulk crystal is AlF₃ in the space group R-3c, relaxed in r²SCAN+rVV10, with a 5×5×5 mesh of k-points."}, "known_errors": ["This sort of step hasn't been checked against measurements on surfaces.", "A search with twice the effort and another seed led DFT to a form of one of the changed surfaces over 0.1 eV lower in 11 of 46 repeated cases (by up to 1.33 eV). Those repeats were made without any deeper search. On halides, slabs with 1.5 to 2.1 times the atoms changed 12 cases' energies by 0.076 eV on average (2.1% of their mean size), and by at most 0.22. VASP, on the same structures and where it found the same total moments, changed 26 cases' energies by 0.035 eV on average (1.3% of their mean size), and by at most 0.18. A finer k-mesh changed 24 cases' energies by 0.007 eV on average (0.2% of their mean size), and by at most 0.08.", "With two or more ligands on the atom, one search alone can miss a far lower form. ", "Molecules and crystals passed our check of the changes between like cases, against measured or tabulated enthalpies, which include the vibrations that these energies lack. r²SCAN+rVV10's mean errors, with their shares of the enthalpies' mean size, were 0.17 eV (5%) for 19 sublimations of halides, 0.10 eV (9%) for 13 gaseous dimers and adducts, 0.31 eV (33%) for 9 gas reactions that each exchange two to four F for Cl (half of it from InF₃ alone) and 0.33 eV (35%) for 4 reactions that form gaseous acetylacetonates. In the first two groups its values mostly lie above the enthalpies. On r²SCAN+rVV10's structures the four shares were 4, 8, 50 and 52% in HSE06-D3(BJ); 11, 10, 39 and 46% in rev-vdW-DF2; 43, 42, 41 and 53% in RPBE; 4, 5, 35 and 24% in ωB97M-V.", "Energies are electronic ones, extrapolated to no smearing, with no zero-point, thermal or entropy terms and no spin–orbit coupling. They hold for this slab and coverage, and the slab's size wasn't varied for this case.", "These are differences between minima. No barrier was calculated, nor any decomposition of the ligands, and each gas is the one written molecule, though some would condense or form larger ones."], "values": [{"quantity": "energy to take up the last ligand", "definition": "[the starting surface] + NMe₃ → [the surface with 1 NMe₃ on its Al atom]", "eV": {"r²SCAN+rVV10": -1.9, "HSE06-D3(BJ)": -1.71, "rev-vdW-DF2": -1.6, "RPBE": -0.36, "ωB97M-V": -1.89}, "agreement": "The 4 methods with dispersion agree on the sign, and span 0.30 eV, or 16% of r²SCAN+rVV10's value. RPBE, without dispersion, has the same sign as r²SCAN+rVV10."}, {"quantity": "energy for the atom to leave with its ligands", "definition": "[the surface with 1 NMe₃ on its Al atom] → [the surface without its Al atom and 3 F] + AlF₃(NMe₃)", "eV": {"r²SCAN+rVV10": 5.47, "HSE06-D3(BJ)": 4.94, "rev-vdW-DF2": 4.46, "RPBE": 2.1, "ωB97M-V": 5.3}, "agreement": "The 4 methods with dispersion agree on the sign, and span 1.01 eV, or 18% of r²SCAN+rVV10's value. RPBE, without dispersion, has the same sign as r²SCAN+rVV10."}, {"quantity": "energy for the atom to leave as its plain halide", "definition": "[the starting surface] → [the surface without its Al atom and 3 F] + AlF₃", "eV": {"r²SCAN+rVV10": 5.7, "HSE06-D3(BJ)": 5.23, "rev-vdW-DF2": 4.76, "RPBE": 3.24, "ωB97M-V": 5.46}, "agreement": "The 4 methods with dispersion agree on the sign, and span 0.94 eV, or 16% of r²SCAN+rVV10's value. RPBE, without dispersion, has the same sign as r²SCAN+rVV10."}, {"quantity": "energy of the whole removal from this site", "definition": "[the starting surface] + NMe₃ → [the surface without its Al atom and 3 F] + AlF₃(NMe₃)", "eV": {"r²SCAN+rVV10": 3.57, "HSE06-D3(BJ)": 3.23, "rev-vdW-DF2": 2.86, "RPBE": 1.73, "ωB97M-V": 3.4}, "agreement": "The 4 methods with dispersion agree on the sign, and span 0.71 eV, or 20% of r²SCAN+rVV10's value. RPBE, without dispersion, has the same sign as r²SCAN+rVV10."}, {"quantity": "energy of the vacancy's healing", "definition": "[the surface without its Al atom and 3 F] → [the surface without its Al atom and 3 F, with its other metal atoms free to change sites]", "eV": {"r²SCAN+rVV10": -0.71, "HSE06-D3(BJ)": -0.54, "rev-vdW-DF2": -0.72, "RPBE": -0.78, "ωB97M-V": -0.74}, "agreement": "The 4 methods with dispersion agree on the sign, and span 0.20 eV, or 28% of r²SCAN+rVV10's value. RPBE, without dispersion, has the same sign as r²SCAN+rVV10."}, {"quantity": "energy of the whole removal from the bulk crystal", "definition": "[one Al atom's share of the bulk crystal] + NMe₃ → AlF₃(NMe₃)", "eV": {"r²SCAN+rVV10": 1.31, "HSE06-D3(BJ)": 1.13, "rev-vdW-DF2": 0.93, "RPBE": 0.31, "ωB97M-V": 1.19}, "agreement": "The 4 methods with dispersion agree on the sign, and span 0.38 eV, or 29% of r²SCAN+rVV10's value. RPBE, without dispersion, has the same sign as r²SCAN+rVV10."}], "notes": ["The energies of leaving and removal are to the vacancy at the atom's own site. Adding the energy of healing gives them once its neighbours have moved."], "states": {"about": "All of these are r²SCAN+rVV10's, unless a key names another method. An atom's number is its place in the cell, and a bonded neighbour is any atom within about 1.3 times the sum of the covalent radii. A slab's gap and edges are those of the whole thin slab at its k-points, surface states and underside included, so they aren't the material's own. Where a molecule has no bound empty level, its LUMO is a state of its box. The dipole is the whole cell's, and is positive where its positive end is on top. Numbers differ from state to state. Positions are those of the reacting atom, its ligands and their bonded neighbours, or of the atoms around a vacancy, with the vacuum along +z.", "each": [{"state": "the starting surface", "formula": "Al₄₈F₁₄₄", "bonded_neighbours_Å": {"Al16": "F102 1.73, F103 1.75, F101 1.76, F100 1.76, F104 1.76"}, "bonds_that_tie_it_to_the_surface_Å": {"Al16": [1.73, 1.75, 1.76, 1.76, 1.76]}, "bader_charges_e": {"Al16": 2.66}, "gap_eV": {"r²SCAN+rVV10": 6.76, "HSE06-D3(BJ)": 8.2}, "band_edges_from_the_vacuum_eV": {"r²SCAN+rVV10": {"highest_filled": -10.18, "lowest_empty": -3.42}, "HSE06-D3(BJ)": {"highest_filled": -11.37, "lowest_empty": -3.17}}, "dipole_e_Å": 0.0, "positions_Å": "Al16 10.92 3.88 14.53; F100 12.66 4.09 14.42; F101 10.80 5.52 15.13; F102 10.51 4.20 12.88; F103 9.29 3.56 15.10; F104 11.20 2.14 14.41"}, {"state": "the surface with 1 NMe₃ on its Al atom", "formula": "Al₄₈C₃H₉NF₁₄₄", "other_starts_relaxed_by_dft_lie_higher_by_eV": [0.0], "bonded_neighbours_Å": {"Al16": "F103 1.78, F101 1.79, F100 1.80, F104 1.80, F102 1.90, N193 2.09"}, "bonds_that_tie_it_to_the_surface_Å": {"Al16": [1.78, 1.79, 1.8, 1.8, 1.9]}, "ligands'_bonds_to_metal_atoms_Å": ["NMe₃: N193–Al16 2.09"], "rise_from_its_starting_place_Å": 0.4, "bader_charges_e": {"Al16": 2.64, "N193": -1.2, "sum over the ligands": 0.08}, "gap_eV": {"r²SCAN+rVV10": 6.04, "HSE06-D3(BJ)": 7.04}, "band_edges_from_the_vacuum_eV": {"r²SCAN+rVV10": {"highest_filled": -8.69, "lowest_empty": -2.65}, "HSE06-D3(BJ)": {"highest_filled": -9.43, "lowest_empty": -2.39}}, "dipole_e_Å": 0.83, "positions_Å": "Al16 10.97 3.84 14.93; F100 12.72 4.10 14.61; F101 10.71 5.61 15.06; F102 10.67 4.07 13.07; F103 9.22 3.54 15.05; F104 11.21 2.08 14.59; N193 11.18 3.73 17.01; C194 12.16 2.71 17.50; C195 9.88 3.42 17.67; C196 11.63 5.04 17.58; H197 11.88 1.73 17.14; H198 12.12 2.70 18.59; H199 13.16 2.99 17.20; H200 9.14 4.18 17.43; H201 9.53 2.44 17.36; H202 10.04 3.41 18.75; H203 11.80 4.90 18.65; H204 10.87 5.79 17.43; H205 12.56 5.34 17.12"}, {"state": "NMe₃", "formula": "C₃H₉N", "bader_charges_e": {"N1": -1.03}}, {"state": "the surface without its Al atom and 3 F", "formula": "Al₄₇F₁₄₁", "other_starts_relaxed_by_dft_lie_higher_by_eV": [0.11, 0.18, 0.31], "bonded_neighbours_Å": {"F100": "Al14 1.70", "F101": "Al17 1.64", "Al35": "F176 1.64, F146 1.74, F91 1.78, F103 1.85, F141 1.87", "Al15": "F174 1.64, F98 1.77, F97 1.80, F99 1.82, F137 1.84", "Al17": "F101 1.64, F60 1.76, F114 1.81, F64 1.83, F102 1.83", "Al44": "F179 1.64, F171 1.72, F166 1.77, F167 1.85, F172 1.88", "F99": "Al43 1.78, Al15 1.82", "Al43": "F170 1.73, F168 1.75, F172 1.76, F169 1.77, F99 1.78"}, "gap_eV": {"r²SCAN+rVV10": 6.02, "HSE06-D3(BJ)": 7.42}, "dipole_e_Å": 0.46, "positions_Å": "Al15 11.12 7.30 14.75; Al17 10.87 0.34 14.80; Al35 7.53 3.87 14.70; Al43 14.56 7.33 14.50; Al44 14.53 3.80 14.86; F99 12.89 7.02 15.03; F100 10.51 4.28 12.85; F101 11.01 1.89 15.33"}, {"state": "AlF₃(NMe₃)", "formula": "AlC₃H₉NF₃", "bonded_neighbours_Å": {"Al1": "F3 1.66, F4 1.66, F2 1.66, N5 1.98"}, "bader_charges_e": {"Al1": 2.59, "F2": -0.88, "F3": -0.88, "F4": -0.88, "N5": -1.21}, "homo_lumo_gap_eV": {"r²SCAN+rVV10": 7.88, "HSE06-D3(BJ)": 8.35}, "positions_Å": "Al1 8.38 9.76 8.84; F2 9.58 9.20 9.85; F3 6.91 10.06 9.56; F4 8.85 10.83 7.67; N5 7.98 8.15 7.77; C6 7.53 7.06 8.67; C7 9.20 7.73 7.05; C8 6.90 8.47 6.80; H9 7.30 6.16 8.10; H10 8.32 6.85 9.39; H11 6.64 7.39 9.21; H12 9.00 6.84 6.45; H13 9.52 8.55 6.40; H14 9.98 7.52 7.77; H15 6.67 7.59 6.20; H16 7.24 9.28 6.16; H17 6.02 8.79 7.35"}, {"state": "AlF₃", "formula": "AlF₃", "bonded_neighbours_Å": {"Al1": "F4 1.63, F3 1.63, F2 1.63"}, "bader_charges_e": {"Al1": 2.6, "F4": -0.87}}, {"state": "the surface without its Al atom and 3 F, with its other metal atoms free to change sites", "formula": "Al₄₇F₁₄₁", "other_starts_relaxed_by_dft_lie_higher_by_eV": [0.34, 0.46, 0.76, 0.89], "bonded_neighbours_Å": {"Al44": "F101 1.77, F100 1.78, F99 1.81, F91 1.90, F102 1.93, F142 1.97", "F102": "Al17 1.89, Al44 1.93", "F99": "Al44 1.81, Al15 1.90", "F100": "Al44 1.78, Al14 1.80", "F101": "Al44 1.77, Al35 1.84", "Al35": "F177 1.63, F175 1.81, F104 1.82, F178 1.83, F101 1.84", "Al16": "F136 1.76, F149 1.78, F105 1.80, F178 1.82, F104 1.82, F103 1.83", "Al33": "F171 1.63, F148 1.77, F147 1.80, F172 1.81, F166 1.89"}, "gap_eV": {"r²SCAN+rVV10": 6.68, "HSE06-D3(BJ)": 8.1}, "dipole_e_Å": 0.27}]}, "run_times": ["r²SCAN+rVV10 relaxation in our DFT code, with the learned potential PET-MAD choosing the steps, 12 runs (188 to 205 atoms): 57 to 247 s each on 16 vCPUs (AMD EPYC, AMD EPYC 9755, Intel Xeon 6975P-C).", "r²SCAN+rVV10 single point in our DFT code, with a search for lower electronic states, 12 runs (188 to 205 atoms): 75 to 232 s each on 16 vCPUs (AMD EPYC, AMD EPYC 9755, Intel Xeon 6975P-C).", "search for low forms with the learned potential PET-MAD and D3(BJ), 3 runs (188 to 205 atoms): 3,290 to 7,490 s each on 16 vCPUs (AMD EPYC).", "search for low forms with the learned potential PET-MAD and D3(BJ), 3 runs (188 to 192 atoms): 2,976 to 3,801 s each on 32 vCPUs (AMD EPYC).", "rev-vdW-DF2 single point in our DFT code, with a search for lower electronic states, 4 runs (188 to 205 atoms): 57 to 162 s each on 16 vCPUs (AMD EPYC, AMD EPYC 9755).", "RPBE single point in our DFT code, with a search for lower electronic states, 4 runs (188 to 205 atoms): 40 to 109 s each on 16 vCPUs (AMD EPYC, AMD EPYC 9755).", "HSE06-D3(BJ) single point in our DFT code, with a search for lower electronic states, 3 runs (188 to 205 atoms): 16 to 26 s each on one H200.", "ωB97M-V single point in our DFT code, with a search for lower electronic states, 3 runs (188 to 205 atoms): 45 to 52 s each on one H200.", "search for a molecule's low forms with the learned potential OrbMol-v2, 3 runs (4 to 17 atoms): 15 to 41 s each on 8 vCPUs (AMD EPYC).", "r²SCAN+rVV10 relaxation of a molecule in our DFT code, with the learned potential OrbMol-v2 choosing the steps, 3 runs (4 to 17 atoms): 13 to 38 s each on 16 vCPUs (AMD EPYC, Intel Xeon).", "r²SCAN+rVV10 single point of a molecule in our DFT code, with a search for lower electronic states, 3 runs (4 to 17 atoms): 29 to 72 s each on 8 vCPUs (AMD EPYC).", "rev-vdW-DF2 single point of a molecule in our DFT code, with a search for lower electronic states, 3 runs (4 to 17 atoms): 18 to 60 s each on 8 vCPUs (AMD EPYC, Intel Xeon).", "RPBE single point of a molecule in our DFT code, with a search for lower electronic states, 3 runs (4 to 17 atoms): 10 to 36 s each on 8 vCPUs (AMD EPYC, Intel Xeon).", "HSE06-D3(BJ) single point of a molecule in our DFT code, with a search for lower electronic states, 2 runs (4 to 13 atoms): 20 to 30 s each on 8 vCPUs (AMD EPYC).", "ωB97M-V single point of a molecule in our DFT code, with a search for lower electronic states, 2 runs (4 to 13 atoms): 63 to 89 s each on 8 vCPUs (AMD EPYC).", "HSE06-D3(BJ) single point of a molecule in our DFT code, with a search for lower electronic states (17 atoms): 10 s on one H100.", "ωB97M-V single point of a molecule in our DFT code, with a search for lower electronic states (17 atoms): 15 s on one H100.", "HSE06-D3(BJ) single point in our DFT code, with a search for lower electronic states (188 atoms): 29 s on one H100.", "ωB97M-V single point in our DFT code, with a search for lower electronic states (188 atoms): 46 s on one H100.", "r²SCAN+rVV10 single point of the bulk crystal in our DFT code, with a search for lower electronic states (8 atoms): 4 s on 16 vCPUs (AMD EPYC).", "rev-vdW-DF2 single point of the bulk crystal in our DFT code, with a search for lower electronic states (8 atoms): 4 s on 16 vCPUs (AMD EPYC).", "RPBE single point of the bulk crystal in our DFT code, with a search for lower electronic states (8 atoms): 3 s on 16 vCPUs (AMD EPYC).", "HSE06-D3(BJ) single point of the bulk crystal in our DFT code, with a search for lower electronic states (8 atoms): 42 s on 16 vCPUs (AMD EPYC).", "ωB97M-V single point of the bulk crystal in our DFT code, with a search for lower electronic states (8 atoms): 23 s on one H200."]}